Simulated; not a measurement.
{"formula": "Al4C3", "space_group": "R-3m", "property": "point defect", "of": {"defect": "Pr on Al's site", "site": ["Al", "6c", 0, 0, 0.2935]}, "method": {"name": "HSE06 supercell at one k-point, with the atoms held where r²SCAN left them after a search in PBEsol, and corrected for its size, with the 4f electrons of Pr held in the core, as many as Pr³⁺ has", "program": "VASP 6.6.1, with our DFT code for the band gap and the permittivities, and pydefect 0.10.1 for the correction", "known_error": "This sort of defect wasn't checked systematically, but donors' levels deeper than 0.1 eV were 0.3 eV from measured ones on average, and anion vacancies' 0.5 eV; any level at which the 4f shell of Pr gains or loses an electron is missing, and so is any charge that needs one; it binds localised holes less deeply than our study in r²SCAN, by up to 2 eV in the widest gaps."}, "notes": ["An electron that might trap itself beside it wasn't sought.", "The remaining notes are on the crystal's structure and ground state.", "The gap in r²SCAN is typically 20 to 30% too narrow, by our tests."], "caution": "Some of these results are doubtful; see the notes after them.", "values": {"stable_charges": null, "transition_levels": null}, "structure": {"cell": {"a": 3.337, "c": 24.948}, "sites": [["Al", "6c", 0, 0, 0.1301], ["Al", "6c", 0, 0, 0.2935], ["C", "3a", 0, 0, 0], ["C", "6c", 0, 0, 0.2168]], "relaxed_in": "r²SCAN", "starting_structure": "a measured one from the Crystallography Open Database"}, "ground_state": {"method": "r²SCAN", "program": "our DFT code", "energy_above_hull_meV_per_atom": 0, "magnetic_order": "none"}, "notes_on_the_results": {"notes": ["Charges from +2 to −2 were calculated, in a supercell of 63 atoms whose images lie 9.8 Å apart. There, at one k-point, VASP relaxed 15 defect structures with PBEsol, and then, with r²SCAN, the best at each charge that the defect held. A relaxation stops, often at its first step in the second functional, once it is predicted to gain under 4 meV more in the first or 8 meV in the second, and that gain is counted. One that runs out of steps may have up to 50 meV left. The size correction (after Kumagai and Oba) uses a static permittivity of 15.3 to 17.1 by axis. Of two sites it is on the one that is lowest at a charge of 0, by 2.42 eV in PBEsol. Its other charges were started only there, and on another site its levels may differ.", "VASP then ran HSE06 on four of the defect's structures and on the perfect cell, with the atoms held. Those are the states that were stable in r²SCAN or might become so, and the hybrid hasn't tested any other charge. The valence-band top is the perfect cell's highest level, moved by r²SCAN's step from its k-point to the true top, and the gap of 2.2 eV is HSE06's by our DFT code.", "Its levels in HSE06 aren't settled, since the study in r²SCAN traps a hole on it, and the hybrid binds it less than that study does, and by under 0.6 eV if at all, on a structure from that study.", "Counting from the valence-band top, the study from r²SCAN's energies, in the same gap, has (+1/0) at 0.38 eV.", "These further numbers aren't settled. By HSE06's own states, at +1, 0 and −1, (+1/0) lies 0.27 eV above the valence-band top."]}, "run_times": {"this_property": ["Our DFT code, r²SCAN single point (7 atoms, 121 k-points): 3 s on 4 vCPUs (AMD EPYC).", "Our DFT code, HSE06 single point with band energies (7 atoms, 121 k-points, bands at 3 k-points): 17 s on 16 vCPUs (AMD EPYC).", "Our DFT code, r²SCAN single point with band energies (7 atoms, 432 k-points, bands at 4 k-points): 2 s on 4 vCPUs (AMD EPYC).", "Our DFT code, r²SCAN DFPT Γ-point phonons, permittivity and Born charges with their ground state (7 atoms, 256 k-points, 256-point k-mesh for the field's response in a reduced basis): 94 s on 16 vCPUs (Intel Xeon).", "pydefect, finite-size charge corrections, 23 runs: 2 to 4 s each on 4 vCPUs, summing to 57 s.", "Its runs, timed or not, include those on the perfect crystal, and the semilocal search for the defect's structures."]}}